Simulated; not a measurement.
{"formula": "Ba4Fe3O10", "space_group": "I4/mmm", "property": "band gap", "method": {"name": "HSE06, without phonons or spin–orbit coupling", "program": "dft", "known_error": "In our tests HSE06 and r²SCAN disagreed on which magnets are half-metals, as on Co₂MnSi and Co₂FeSi, and we have no test of one spin's gap against measurement."}, "notes": ["HSE06 exaggerates a metal's splitting of the spins, and can make a half-metal of one that really has no such gap, or no moments.", "The calculation keeps the crystal's symmetry, so it could miss a gap that needs orbitals or charges to order, or atoms to pair.", "The remaining notes are on the crystal's structure and ground state.", "r²SCAN+U can choose the wrong magnetic order, or give one to a crystal that really has none."], "caution": "The crystal's structure or ground state is in some doubt; see the notes after the results.", "structure": {"cell": {"a": 3.98, "c": 28.997}, "sites": [["Ba", "4e", 0, 0, 0.2991], ["Ba", "4e", 0, 0, 0.4321], ["Fe", "2a", 0, 0, 0], ["Fe", "4e", 0, 0, 0.137], ["O", "4c", 0, 0.5, 0], ["O", "4e", 0, 0, 0.0708], ["O", "4e", 0, 0, 0.2028], ["O", "8g", 0, 0.5, 0.1375]], "relaxed_in": "r²SCAN+U (U = 2.5 eV on Fe)", "starting_structure": "a calculated one from the Alexandria database"}, "values": {"band_gap_eV": 0.0, "gap_of_one_spin_eV": 1.73, "sizes_of_the_largest_moments_within_atomic_spheres_μB": {"Fe": 3.79}}, "ground_state": {"method": "r²SCAN+U", "program": "dft", "energy_above_hull_meV_per_atom": 24, "band_gap_eV": 0.0, "magnetic_order": "ferromagnetic"}, "notes_on_the_results": {"notes": ["It is a half-metal in HSE06: the minority spin has a gap of 1.73 eV, with the Fermi level about 0.5 eV above the gap's lower edge.", "In r²SCAN+U it is a half-metal too.", "The remaining notes are on the crystal's structure and ground state.", "Another structure of this formula, one built by analogy with a form of Ba₄Ru₃O₁₀, in space group Cmce, lies 10 meV per atom below the crystal.", "The Fe ions lie on a symmetry axis and, by a rough count from the net moment, may have their d level partly filled, and no run started from a Jahn–Teller distortion that alternates from ion to ion. So r²SCAN+U could have missed a gap that needs such a distortion, or an order of the orbitals or charges.", "The crystal comes out as a metal with its U, which suits insulators: a U favours moments, and an order of charges or orbitals that would open a gap can be missed."]}, "run_times": {"this_property": ["HSE06 single point with band energies, 2 runs (17 atoms, 81 k-points, bands at 8 k-points, spin-polarised): 1.7 to 2.9 min each on 16 vCPUs (Intel Xeon).", "PBEsol+U single point, 2 runs (17 atoms, 25 k-points, spin-polarised): 11 to 12 s each on 4 vCPUs (Intel Xeon).", "PBEsol+U search for the lowest filling of the orbitals (17 atoms, 25 k-points, spin-polarised, light settings): 2.4 min on 4 vCPUs (Intel Xeon).", "Together these used 83 vCPU-minutes."]}}